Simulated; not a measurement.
{"formula": "Li4CoCr3O8", "space_group": "P2/m", "property": "electric field gradients and quadrupole couplings", "method": {"name": "r²SCAN+U (U = 2.3 eV on Co and 1 eV on Cr)", "program": "dft", "known_error": "In our tests on 74 crystals, none a known magnet or with a U, 83 quadrupole couplings lay typically 10% from the measured ones, but small ones can be far off, and in four salts with nearly degenerate d orbitals Fe's Mössbauer splittings were mostly 1.6 to 3 times too large."}, "notes": ["The gradients are for atoms at rest. Vzz is the tensor's principal value of largest size. A coupling is the size of eQVzz/h, for the isotope's tabulated quadrupole moment Q (Stone, IAEA, INDC(NDS)-0833, 2021). A site's number counts its element's sites in the structure's order.", "The remaining notes are on the crystal's structure and ground state.", "In our tests on oxides, the gap in r²SCAN with a U missed measured ones by 0.5 eV on average, and was about as often too wide as too narrow.", "r²SCAN+U can choose the wrong magnetic order, or give one to a crystal that really has none."], "structure": {"cell": {"a": 4.97, "b": 5.761, "c": 5.049, "beta": 109.12}, "sites": [["Li", "1a", 0, 0, 0], ["Li", "1b", 0, 0.5, 0], ["Li", "2j", 0.5, 0.2443, 0], ["Co", "1g", 0.5, 0, 0.5], ["Cr", "1h", 0.5, 0.5, 0.5], ["Cr", "2k", 0, 0.247, 0.5], ["O", "2m", 0.2499, 0, 0.7246], ["O", "2n", 0.2393, 0.5, 0.729], ["O", "4o", 0.2626, 0.2437, 0.2757]], "relaxed_in": "r²SCAN+U (U = 2.3 eV on Co and 1 eV on Cr)", "starting_structure": "a calculated one from the Materials Project"}, "values": {"sites": {"Li1": {"Vzz_1e21_V_per_m2": 0.075, "asymmetry": 0.34, "isotope": "7Li", "quadrupole_coupling_size_MHz": 0.072, "highest_NQR_line_MHz": 0.037}, "Li2": {"Vzz_1e21_V_per_m2": -0.086, "asymmetry": 0.65, "isotope": "7Li", "quadrupole_coupling_size_MHz": 0.083, "highest_NQR_line_MHz": 0.045}, "Li3": {"Vzz_1e21_V_per_m2": 0.028, "asymmetry": 0.14, "isotope": "7Li", "quadrupole_coupling_size_MHz": 0.027, "highest_NQR_line_MHz": 0.014}, "Co": {"Vzz_1e21_V_per_m2": -0.28, "asymmetry": 0.13, "Vzz_axis": "at 27° to its shortest bond (to O)", "isotope": "59Co", "quadrupole_coupling_size_MHz": 2.89, "highest_NQR_line_MHz": 0.618}, "Cr1": {"Vzz_1e21_V_per_m2": 0.77, "asymmetry": 0.66, "isotope": "53Cr", "quadrupole_coupling_size_MHz": 2.78, "highest_NQR_line_MHz": 1.49}, "Cr2": {"Vzz_1e21_V_per_m2": 0.52, "asymmetry": 0.02, "isotope": "53Cr", "quadrupole_coupling_size_MHz": 1.9, "highest_NQR_line_MHz": 0.949}, "O1": {"Vzz_1e21_V_per_m2": 3.65, "asymmetry": 0.4, "isotope": "17O", "quadrupole_coupling_size_MHz": 2.26, "highest_NQR_line_MHz": 0.658}, "O2": {"Vzz_1e21_V_per_m2": -1.17, "asymmetry": 0.11, "isotope": "17O", "quadrupole_coupling_size_MHz": 0.722, "highest_NQR_line_MHz": 0.216}, "O3": {"Vzz_1e21_V_per_m2": 3.72, "asymmetry": 0.45, "isotope": "17O", "quadrupole_coupling_size_MHz": 2.3, "highest_NQR_line_MHz": 0.666}}}, "ground_state": {"method": "r²SCAN+U", "program": "dft", "energy_above_hull_meV_per_atom": 5, "magnetic_order": "antiferromagnetic"}, "notes_on_the_results": {"notes": ["By Löwdin's projections, Co's d orbitals hold 7.29 electrons, and dxy + dx²−y² − (dxz + dyz)/2 − dz² is −0.02, with z along the axis of Vzz. These counts move charge from anions to cations, so they compare only between sites with like neighbours, and to about 0.03 electron. A positive imbalance makes Vzz more positive, but uneven p orbitals, which aren't counted, often outweigh it.", "The gradients are those of the magnetic state, whose order, uneven filling of the orbitals or slight distortion can give a site a gradient or an asymmetry that the structure's symmetry forbids. Where it makes a site's atoms differ, the largest is given. Vzz runs from +0.74 to +0.77 at Cr1 and from +0.49 to +0.52 at Cr2. An NQR line leaves out the hyperfine field of that order, which would split it."]}, "run_times": {"this_property": ["r²SCAN+U single point with electric field gradients (32 atoms, 144 k-points, spin-polarised): 2.6 min on 16 vCPUs (AMD EPYC).", "r²SCAN+U single point (32 atoms, 144 k-points, spin-polarised): 63 s on 16 vCPUs (AMD EPYC).", "Together these used 58 vCPU-minutes."]}}